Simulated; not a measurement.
{"formula": "Li5CrBr8", "space_group": "Cmmm", "property": "magnetocrystalline anisotropy and orbital moments", "method": {"name": "r²SCAN with spin–orbit coupling, in the projected form, by second variation", "program": "dft", "known_error": "On insulators with first-row d³ or high-spin d⁵ ions in our tests, it missed the measured anisotropy by up to 0.35 meV per magnetic atom. On eight of those in the DFT code, second variation missed by up to 0.13 meV, which was half of that crystal's measured value, and gave the wrong sign for one with a tiny anisotropy. r²SCAN has no unique form for spins that can tilt. On 60 random magnets with small cells, in the DFT code but with older PAW data and coarser k-meshes, the spin–orbit part in its multicollinear form, which we trust less, differed from the projected form's by a median of 21%, and had the other sign for 6. In the projected form, second variation came within 10% of self-consistent runs for 56 of the 58 of those that had both."}, "notes": ["These values belong to the calculated collinear order, which may well not be the real one, and another order would have others.", "The anisotropy is for 0 K, and includes the dipolar energy. We haven't tested the orbital moments against measurements.", "An element's sites are numbered as they come in the structure.", "The remaining notes are on the crystal's structure and ground state.", "In our tests on five chlorides and bromides, the gap in r²SCAN with a U was up to 1.5 eV too narrow.", "r²SCAN+U can choose the wrong magnetic order, or give one to a crystal that really has none."], "caution": "Some of these results are doubtful; see the notes after them.", "values": {"anisotropy_constant_MJ_per_m3": 0.0087, "anisotropy_energy_meV_per_magnetic_atom": 0.018, "easy_axis": "b", "hard_axis": "a", "direction_is_clear_of_the_known_error": false, "spin_magnetisation_T": 0.11, "orbital_moments_μB": {"spins along b": {"Cr": 0.017, "Br2": -0.001, "Br3": 0.005}, "spins along c": {"Cr": 0.013, "Br2": 0.004, "Br3": 0.002}}}, "structure": {"cell": {"a": 7.745, "b": 10.825, "c": 7.715}, "sites": [["Li", "2a", 0, 0, 0], ["Li", "8m", 0.25, 0.25, 0.2337], ["Cr", "2d", 0, 0, 0.5], ["Br", "4i", 0, 0.2522, 0], ["Br", "4j", 0, 0.234, 0.5], ["Br", "8o", 0.2316, 0, 0.2682]], "relaxed_in": "r²SCAN+U (U = 1 eV on Cr)", "starting_structure": "a calculated one, made by putting other elements into a structure from the Materials Project or the Crystallography Open Database and relaxing it with the learned potential PET-OMat"}, "ground_state": {"method": "r²SCAN+U", "program": "dft", "energy_above_hull_meV_per_atom": 4, "magnetic_order": "ferromagnetic", "kind_of_order_is_decided_in_this_method": false}, "notes_on_the_results": {"notes": ["Spin–orbit coupling is added to the collinear state by second variation. In r²SCAN the spin moments within atomic spheres are Cr 2.87 μB. This calculation leaves out the U, so its moments and gap differ from the ground state's. Without spin–orbit coupling, and on a rough k-mesh, the gap is about 2.5 eV.", "The easiest direction comes out as b. Spins along c cost 0.0176 meV per magnetic atom more, and along a, the hardest, 0.0197. The barrier between the first two is K = 0.0087 MJ/m³, to within about 0.0005 from the k-points and their smearing. K is less than semilocal functionals usually miss by in an insulator, so which direction is easier isn't settled.", "In meV per magnetic atom, the energy along c less that along b is made of +0.0146 from spin–orbit coupling in second variation and +0.0031 from the dipolar fields between the atoms (without a sample's shape). Half the change in each element's spin–orbit energy is Li +0.0000, Cr −0.0157, Br +0.0290. That splits what two elements cause together equally between them, and would add up to the first part if second order were exact.", "Orbital moments are means over a site's atoms, projected on orthogonalised (Löwdin) atomic orbitals, in second variation, and positive where parallel to the atom's spin.", "The anisotropy field 2|K|/M would be 0.203 T and the hardness 0.97, but no field, magnetic hardness or energy product is given as a value, since K's sign isn't settled.", "The dipolar part is summed over the spin density of the run without spin–orbit coupling. It leaves out each atom's field on itself, taking an atom to be all the points that lie nearest to it. With touching spheres as the atoms, it would be +0.0032 meV per magnetic atom, in place of +0.0031.", "In its projected form, r²SCAN sees the spin density only along the direction that is being tested, so a tilt of the spins away from that direction has no exchange field.", "The finest k-mesh has 360 points, with a smearing of 0.05 eV. The directions are compared by their free energies at that smearing. The PAW data and the cutoff, of 528 eV, are the defaults of the DFT code.", "The remaining notes are on the crystal's structure and ground state.", "The magnetic order is undecided, since the lowest states are too close to rank with confidence.", "The gap depends on the order: in r²SCAN+U and on the same k-points, another state, with opposed spins and no net moment, has a gap that is 0.10 eV wider."]}, "run_times": {"this_property": ["r²SCAN single point (14 atoms, 45 k-points, spin-polarised): 30 s on 4 vCPUs (Intel Xeon).", "NumPy and SciPy, dipolar sum over the spin density: 46 s on 4 vCPUs (Intel Xeon).", "r²SCAN single point with force-theorem magnetic anisotropy, continued from the converged state (14 atoms, 45 k-points, 360-point k-mesh for the non-self-consistent bands, spin-polarised): 3.0 min on 4 vCPUs (Intel Xeon).", "Together these used 17 vCPU-minutes."]}}